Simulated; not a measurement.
{"formula": "Ti3Ni4Sb4", "space_group": "I-42m", "property": "Seebeck coefficient against doping and temperature", "of": {"carriers": "holes"}, "method": {"name": "Boltzmann equation at a constant relaxation time, on HSE06's bands with spin–orbit coupling, as our own script fitted them to its levels and r²SCAN's", "program": "The DFT code and BoltzTraP2 26.3.1", "known_error": "In our tests on 16 doped crystals with gaps under 1 eV in r²SCAN, it missed 66 measured coefficients by 20 μV/K in the median, and nine in ten by under 70."}, "notes": ["BoltzTraP2 interpolated the bands from 227 k-points that symmetry leaves distinct, and misses further points near the edges by about 2 meV.", "In an intermetallic compound of a transition metal, HSE06 can make the gap far too wide.", "Each mass is that of one parabolic band with as many holes and the same conductivity or Seebeck coefficient. Those are of the holes alone, and count the undoped crystal's own among them.", "While one sign of carrier conducts, the coefficient depends on how the relaxation time changes with energy, and not on its length. The second set of values has scattering in proportion to the density of states, which in doped crystals missed measurements by more, nearly always falling short, and sometimes had the wrong sign.", "Doping only moves the Fermi level in the static crystal's bands, which is crude at 10²¹ per cm³. Phonon drag and polarons are left out, and whether the crystal can be so doped or so heated isn't calculated."], "caution": "Some of these results are doubtful; see the notes after them.", "values": {"net_doping_per_cm3": [1e+18, 1e+19, 1e+20, 1e+21], "seebeck_coefficient_microvolt_per_K": {"300 K": [576, 378, 189, 86], "600 K": [684, 496, 304, 145], "900 K": [73, 490, 367, 186]}, "seebeck_coefficient_with_scattering_by_density_of_states_microvolt_per_K": {"300 K": [535, 337, 141, 9], "600 K": [593, 412, 216, 53], "900 K": [-122, 360, 277, 104]}, "seebeck_coefficient_by_axis_microvolt_per_K": {"a": {"300 K": [572, 374, 183, 73], "600 K": [673, 481, 288, 128], "900 K": [224, 500, 350, 170]}, "c": {"300 K": [819, 625, 443, 158], "600 K": [780, 647, 443, 217], "900 K": [-245, 442, 451, 245]}}, "conductivity_over_relaxation_time_1e18_per_ohm_m_s": {"300 K": [0.034, 0.34, 3.3, 26], "600 K": [0.028, 0.27, 2.7, 22], "900 K": [0.11, 0.24, 2.1, 19]}, "conductivity_over_relaxation_time_by_axis_1e18_per_ohm_m_s": {"a": {"300 K": [0.05, 0.5, 4.8, 33], "600 K": [0.038, 0.37, 3.6, 27], "900 K": [0.11, 0.29, 2.7, 22]}, "c": {"300 K": [0.0017, 0.018, 0.23, 12], "600 K": [0.008, 0.077, 0.83, 12], "900 K": [0.1, 0.13, 1.1, 12]}}, "undoped_seebeck_coefficient_microvolt_per_K": {"600 K": -17, "900 K": -60}, "undoped_seebeck_coefficient_with_scattering_by_density_of_states_microvolt_per_K": {"600 K": -241, "900 K": -222}, "undoped_seebeck_coefficient_by_axis_microvolt_per_K": {"a": {"600 K": 287, "900 K": 98}, "c": {"600 K": -603, "900 K": -342}}, "undoped_conductivity_over_relaxation_time_1e18_per_ohm_m_s": {"600 K": 0.0042, "900 K": 0.11}, "undoped_conductivity_over_relaxation_time_by_axis_1e18_per_ohm_m_s": {"a": {"600 K": 0.0041, "900 K": 0.1}, "c": {"600 K": 0.0043, "900 K": 0.12}}, "undoped_carriers_of_each_sign_per_cm3": {"600 K": 7.3e+16, "900 K": 2.1e+18}, "fermi_level_below_the_valence_band_top_eV": {"300 K": [-0.11, -0.05, 0.02, 0.14], "600 K": [-0.29, -0.17, -0.04, 0.11], "900 K": [-0.42, -0.31, -0.14, 0.07]}, "conductivity_mass_in_electron_masses": {"300 K": [0.83, 0.83, 0.86, 1.1], "600 K": [1.0, 1.0, 1.1, 1.3], "900 K": [1.3, 1.3, 1.3, 1.5]}, "seebeck_mass_in_electron_masses": {"300 K": [1.9, 1.9, 1.9, 3.0], "600 K": [2.4, 2.4, 2.4, 2.9], "900 K": [2.7, 2.7, 2.7, 2.8]}, "highest_power_factor_over_relaxation_time_1e10_W_per_m_K2_s": {"300 K": 19, "600 K": 46, "900 K": 66}, "doping_at_that_power_factor_per_cm3": {"300 K": 1e+21, "600 K": 1e+21, "900 K": 1e+21}, "seebeck_coefficient_at_that_power_factor_microvolt_per_K": {"300 K": 86, "600 K": 145, "900 K": 186}, "with_a_coefficient_of_at_least_100_microvolt_per_K": {"highest_power_factor_over_relaxation_time_1e10_W_per_m_K2_s": {"300 K": 18}, "doping_at_that_power_factor_per_cm3": {"300 K": 6e+20}, "seebeck_coefficient_at_that_power_factor_microvolt_per_K": {"300 K": 100}}, "gap_of_these_bands_eV": 0.81}, "structure": {"cell": {"a": 5.878, "c": 11.621}, "sites": [["Ti", "2a", 0, 0, 0], ["Ti", "4d", 0, 0.5, 0.25], ["Ni", "8i", 0.236, 0.236, 0.1295], ["Sb", "4c", 0, 0.5, 0], ["Sb", "4e", 0, 0, 0.2641]], "relaxed_in": "r²SCAN", "starting_structure": "a calculated one from the Open Quantum Materials Database"}, "ground_state": {"method": "r²SCAN", "program": "dft", "energy_above_hull_meV_per_atom": 0, "magnetic_order": "none"}, "notes_on_the_results": {"notes": ["The bands are r²SCAN's, corrected by a fit to HSE06's own levels at 47 k-points. Near the edges the fit misses a point that is left out of it by about 8 meV, on average.", "The bands have a gap of 0.81 eV, against a gap of 0.70 eV in r²SCAN with spin–orbit coupling. HSE06 was made self-consistent on a thin k-mesh, which can widen a narrow gap by about 0.05 eV.", "Within 0.3 eV of their top, the valence bands have maxima at the zone-boundary point k = (0.5, 0.5, 0) (one valley), at Γ (one valley, 0.08 eV lower) and at Γ (one valley, 0.18 eV lower). Here k is in the reciprocal axes of the conventional cell. Valleys with a barrier of under 15 meV between them count as one.", "The undoped crystal's own electrons and holes change the coefficient by 10 μV/K or more up to 10¹⁸ per cm³ at 600 K and up to 10¹⁹ at 900 K, and the second set's often at heavier doping and lower temperature too. Those values hang on the gap, and on giving electrons and holes the same relaxation time.", "The undoped values hang on the gap, and the coefficient above all on the assumption that electrons and holes have the same relaxation time. At 600 K they hold only for a perfect crystal, since a real one's defects can outnumber so few carriers. At 300 K the gap is too wide for the sums to give them.", "The values without an axis are for grains of all orientations side by side. It can conduct under 5% as well along c as it does at best, so the coefficient there is of little use, and a few carriers of the other sign can set it.", "The highest power factor is sought among the dopings of 10¹⁷ to 10²¹ per cm³ that give the coefficient the carriers' own sign, and leave the Fermi level within 0.5 eV of the gap. At 300, 600 and 900 K it is still rising at one of those limits. At 300 K its coefficient is under 100 μV/K in size, so the carriers' own conduction of heat would leave a poor thermoelectric.", "The remaining notes are on the crystal's structure and ground state.", "Without spin–orbit coupling, a narrow gap in r²SCAN of a compound of Sb, Te, Hg or Tl can be too wide as well as too narrow."]}, "run_times": {"this_property": ["r²SCAN+SOC single point with band energies, 7 runs (11 atoms, 5×5×5 k-mesh): from 15 s (bands at 5 k-points) to 54 s (bands at 63 k-points) on 16 vCPUs (AMD EPYC), summing to 3.7 min.", "Gaussian-process model of a hybrid's correction to the bands, 4 runs: 2 to 4 s each on 4 vCPUs (Intel Xeon), summing to 12 s.", "HSE06+SOC single point with band energies, 3 runs (11 atoms, 16 k-points, light settings): from 2.9 min (bands at 12 k-points) to 4.5 min (bands at 18 k-points) on 16 vCPUs (AMD EPYC), summing to 11 min.", "BoltzTraP2, band interpolation and Boltzmann transport (11 atoms, 22 bands, 227 irreducible k-points): 8 s on 4 vCPUs (Intel Xeon).", "BoltzTraP2, band interpolation and search for valleys (11 atoms, 22 bands, 227 irreducible k-points): 3 s on 4 vCPUs (Intel Xeon).", "Together these used 3.8 vCPU-hours."]}}